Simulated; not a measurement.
{"formula": "InCSO3F3", "space_group": "P-1", "property": "effective masses", "method": {"name": "r²SCAN+rVV10 without spin–orbit coupling or phonons, as the bare bands' conductivity masses, averaged over each edge's carriers at 300 K", "program": "The DFT code and BoltzTraP2 26.3.1", "known_error": "We have no test on bands as narrow as its holes', whose masses depend strongly on the functional, and whose real carriers often hop as small polarons, while in our tests the electrons' masses of 12 semiconductors were 8% off HSE06's."}, "notes": ["A carrier's mass is the harmonic mean over directions.", "The distance to the next band is the least at one k-point, among the states within 0.1 eV of the edge.", "Spin–orbit coupling on its heavy atoms can change the masses markedly.", "Values are capped at 50 mₑ. A heavier mass is only rough, and the interpolation's noise can make it far too light.", "Coordinates of k are in the reciprocal axes of the conventional cell.", "The remaining notes are on the crystal's structure and ground state.", "The gap in r²SCAN+rVV10 is typically 20 to 30% too narrow, by our tests."], "values": {"electron_mass_mₑ": 1.7, "electron_masses_by_direction_mₑ": {"at 10° from the normal to the bc plane": 0.78, "at 9° from b": 1.9, "normal to the ab plane": "over 50"}, "electron_density_of_states_mass_mₑ": 2.3, "effective_density_of_conduction_states_at_300_K_per_cm3": 9e+19, "conduction_bottom_at": "zone-boundary point k = (0.5, 0, 0)", "distance_to_the_next_conduction_band_eV": 0.01, "hole_mass_mₑ": 5.8, "hole_masses_by_direction_mₑ": {"at 6° from [1−10]": 3.0, "at 18° from [110]": 8.7, "at 3° from the normal to the ab plane": 16}, "hole_density_of_states_mass_mₑ": 5.6, "effective_density_of_valence_states_at_300_K_per_cm3": 3.3e+20, "valence_top_at": "Γ", "distance_to_the_next_valence_band_eV": 0.0}, "structure": {"cell": {"a": 4.745, "b": 7.294, "c": 16.564, "alpha": 91.33, "beta": 94.59, "gamma": 102.04}, "sites": [["In", "2i", 0.0503, 0.2333, 0.4224], ["In", "2i", 0.094, 0.739, 0.0826], ["C", "2i", 0.3598, 0.7904, 0.8294], ["C", "2i", 0.4865, 0.3062, 0.6791], ["S", "2i", 0.4679, 0.8362, 0.4107], ["S", "2i", 0.4855, 0.6558, 0.9128], ["O", "2i", 0.2206, 0.5891, 0.954], ["O", "2i", 0.2343, 0.0983, 0.5518], ["O", "2i", 0.2886, 0.7063, 0.4601], ["O", "2i", 0.2978, 0.2085, 0.0381], ["O", "2i", 0.3462, -0.0135, 0.3765], ["O", "2i", 0.4187, 0.4948, 0.1281], ["F", "2i", 0.1443, 0.6808, 0.7833], ["F", "2i", 0.2553, 0.6261, 0.2818], ["F", "2i", 0.264, 0.9354, 0.8595], ["F", "2i", 0.3181, 0.2005, 0.7284], ["F", "2i", 0.4246, 0.1456, 0.216], ["F", "2i", 0.3653, 0.4488, 0.6569]], "relaxed_in": "r²SCAN+rVV10", "starting_structure": "a calculated one from the Materials Cloud three-dimensional crystals database, as copied in the data set Massive Atomic Diversity"}, "ground_state": {"method": "r²SCAN+rVV10", "program": "dft", "energy_above_hull_meV_per_atom": 441, "magnetic_order": "none"}, "notes_on_the_results": {"notes": ["Electrons, whose edge lies at the zone-boundary point k = (0.5, 0, 0): 0.78 mₑ at 10° from the normal to the bc plane, 1.94 at 9° from b and 840 normal to the ab plane, with a harmonic mean of 1.67. Their density-of-states mass, with all bands and valleys, is 2.34 mₑ. At the edge's own wavevector, the next band lies 0.05 eV higher. Among the states within 0.1 eV of the edge, that vertical distance falls to about 0.01 eV."]}, "run_times": {"this_property": ["r²SCAN+rVV10 single point with band energies, 5 runs (36 atoms, 20 k-points): from 26 s (bands at 55 k-points) to 63 s (bands at 320 k-points) on 16 vCPUs, summing to 3.8 min.", "BoltzTraP2, band interpolation and Boltzmann transport (36 atoms, 6 bands, 570 irreducible k-points): 4 s on 4 vCPUs (AMD EPYC).", "Together these used 61 vCPU-minutes."]}}